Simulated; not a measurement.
{"formula": "CuGeAsS", "space_group": "R3m", "property": "point defect", "of": {"defect": "Cu vacancy"}, "method": {"name": "HSE06 supercell at one k-point, with the atoms held where r²SCAN left them after a search in PBEsol, and corrected for its size", "program": "VASP 6.6.1, with our DFT code for the band gap and the permittivities, and pydefect 0.10.1 for the correction", "known_error": "This sort of defect wasn't checked systematically, but donors' levels deeper than 0.1 eV were 0.3 eV from measured ones on average, and anion vacancies' 0.5 eV; those tests had no host whose gap r²SCAN closes."}, "notes": ["Charges from +1 to −1 were calculated, in a supercell of 48 atoms whose images lie 10.2 Å apart. There, at one mean-value k-point, away from Γ, VASP relaxed six defect structures with PBEsol, and then, with r²SCAN, the best at each charge that the defect held. A relaxation stops, often at its first step in the second functional, once it is predicted to gain under 4 meV more in the first or 8 meV in the second, and that gain is counted. One that runs out of steps may have up to 50 meV left. The size correction (after Kumagai and Oba) uses a static permittivity of 11.7 to 11.8 by axis, from our DFT code's perturbation theory with r²SCAN. That functional gives this crystal next to no gap, so the permittivity is a rough one, from a coarse k-mesh that avoids the points of high symmetry, and with the response to a field in HSE06.", "A shallow level's depth isn't the hybrid's own, since the model takes its mass and permittivity from the study in r²SCAN.", "The remaining notes are on the crystal's structure and ground state.", "r²SCAN puts Cu's and Ag's filled d levels too high, so such a compound's gap is typically 0.6 to 1.1 eV too narrow, and can close."], "caution": "Some of these results are doubtful; see the notes after them.", "values": {"host_band_gap_eV": 0.39, "stable_charges": [0, -1], "transition_levels": [{"charges": "0/-1", "above_valence_band_eV": 0.07, "below_conduction_band_eV": 0.32, "kind": "shallow acceptor"}]}, "structure": {"cell": {"a": 3.843, "c": 18.811}, "sites": [["Cu", "3a", 0, 0, 0], ["Ge", "3a", 0, 0, 0.4823], ["As", "3a", 0, 0, 0.8728], ["S", "3a", 0, 0, 0.3642]], "relaxed_in": "r²SCAN", "starting_structure": "a calculated one from the Alexandria database"}, "ground_state": {"method": "r²SCAN", "program": "our DFT code", "energy_above_hull_meV_per_atom": 0, "magnetic_order": "none"}, "notes_on_the_results": {"notes": ["VASP then ran HSE06 on two of the defect's structures and on the perfect cell, with the atoms held. Those are the states that were stable in r²SCAN or might become so, and the hybrid hasn't tested any other charge. The valence-band top is the perfect cell's highest level, moved by r²SCAN's step from its k-point to the true top, and the gap of 0.4 eV is HSE06's by our DFT code.", "As the Fermi level rises through the gap, the defect's charge goes from 0 to −1. (0/−1) is shallow: no deeper state of its hole was found, and a hydrogen-like model with a calculated band mass of 0.77 free-electron masses binds it by roughly 0.075 eV. No positive state was found to be stable in the gap.", "Counting from the valence-band top, the study from r²SCAN's energies, in the same gap, has (0/−1) shallow, about 0.075 eV from the valence-band top by a hydrogen-like model.", "At a charge of −1, its 3 nearest S (at first 2.29 Å away) move about 0.05 Å inwards, and its nearest As (at first 2.39 Å away) moves about 0.1 Å inwards.", "In HSE06 some of the charge is in a band at a charge of 0, so that state is left out.", "These further numbers aren't settled. A state at a charge of 0 isn't counted, since some of the charge is in a band. If it is counted, then by HSE06's own states, at 0 and −1, (0/−1) lies 0.03 eV above the valence-band top. The energy of so spread a hole depends on the cell. At its one k-point, the perfect crystal's highest filled level lies 0.27 eV below the valence-band top, and the hole gains up to 0.14 eV by exchange with itself.", "With so narrow a gap in r²SCAN the bands are far from parabolic, so the band mass is rough, and so is a shallow level's depth.", "In r²SCAN the crystal's bands meet or nearly do, so its step to the valence-band top is rough."]}, "run_times": {"this_property": ["Our DFT code, r²SCAN single point, 2 runs (4 atoms): 3 s (108 k-points) and 12 s (2,916 k-points) on 4 vCPUs (AMD EPYC).", "Our DFT code, HSE06 single point with band energies, 3 runs (4 atoms, 196 k-points): from 29 s to 47 s (both of those: bands at 3 k-points) on 16 vCPUs (AMD EPYC), summing to 1.9 min.", "Our DFT code, HSE06 single point (4 atoms, 196 k-points): 29 s on 16 vCPUs (AMD EPYC).", "Our DFT code, r²SCAN single point with band energies (4 atoms, 256 k-points, bands at 4 k-points): 7 s on 4 vCPUs (AMD EPYC).", "Our DFT code, r²SCAN DFPT permittivity and Born charges with their ground state, stopped by an error (4 atoms, 108 k-points): 6 s on 16 vCPUs (AMD EPYC).", "Our DFT code, HSE06 DFPT permittivity and Born charges with their ground state (4 atoms, 108 k-points): 8.4 min on 16 vCPUs (AMD EPYC).", "Our DFT code, r²SCAN DFPT Γ-point phonons with their ground state (4 atoms, 108 k-points): 3.8 min on 4 vCPUs (AMD EPYC).", "pydefect, finite-size charge corrections, 6 runs: 2 s each on 4 vCPUs (AMD EPYC), summing to 12 s.", "Its runs, timed or not, include those on the perfect crystal, and the semilocal search for the defect's structures."]}}